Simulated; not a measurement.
{"formula": "Na3PaU2N6", "space_group": "C2/m", "property": "relaxed structure and formation energy", "method": {"name": "r²SCAN", "program": "dft", "known_error": "On compounds of Pa to Cm in our tests, with or without rVV10, it missed over 50 measured formation enthalpies by 0.07 to 0.08 eV per atom and 147 volumes by 2.2% on average. Its competing phases and elements may have used any of our builds. Put on one zero, their energies agreed within 0.13 meV per atom in nine of ten, but about one magnetic run in fifty ended in another state."}, "notes": ["A learned potential took the relaxation's first steps, and DFT finished it. No distortion of lower symmetry was looked for, except any that an order of spins or orbitals brings, so the crystal may be unstable against one.", "The values with spin–orbit coupling rest on a further run, with no atom moved and the spins started along c. All the others leave it out. With Pa to Cm we haven't tested the coupling's effect on the formation energy against measurement, and it can differ much between functionals and between programs.", "The hull is built from a list of measured and predicted phases of these elements, in the same method. Most of those were relaxed by a learned potential and then loosely by DFT, which in a few left the potential's cell as it was.", "In our tests the cohesive energies of Th to Cm missed by up to 1 eV per atom.", "A label such as Na1 counts that element's sites, in the structure's order.", "The formation energy is relative to bcc Na, tetragonal Pa, α-U and N₂ molecules.", "Our list of phases has no other structure of this formula, so none was compared.", "Few compounds of Pa have been made, so a missing competing phase is likelier than usual.", "A partly filled 5f shell has several states in r²SCAN, and a calculation can end in one that is up to 0.1 eV per atom above the lowest, with another gap and another ranking of the magnetic orders. In our tests against measurement, r²SCAN bound U₂N₃ too strongly, by 0.12 to 0.15 eV per atom, though it had UN's formation energy right.", "The moments on uranium are the spins alone, without the orbital moment, which opposes the spin and is usually as large or larger. The real moments on uranium, and their order, may be quite different, or they may vanish.", "Protactinium and uranium have no stable isotopes, so this crystal is radioactive.", "Its two gaps alone don't show whether spin–orbit coupling has inverted the bands.", "With spin–orbit coupling a gap in r²SCAN is usually too narrow, unless the bands are inverted, so it needn't be nearer the real one than the gap without.", "r²SCAN can choose the wrong magnetic order, or give one to a crystal that really has none."], "values": {"formation_energy_eV_per_atom": -1.329, "energy_above_hull_meV_per_atom": 0, "cohesive_energy_eV_per_atom": 5.43, "band_gap_eV": 1.1, "gap_is_direct": false, "least_direct_gap_eV": 1.12, "density_g_per_cm3": 7.81, "volume_Å3_per_atom": 15.24, "magnetic_order": "antiferromagnetic", "kind_of_order_is_decided_in_this_method": true, "net_moment_μB_per_formula_unit": 0.0, "formation_energy_with_spin_orbit_eV_per_atom": -1.362, "band_gap_with_spin_orbit_eV": 0.84, "dimensions_of_bonding": 3, "is_polar": false, "nearest_neighbours_Å": {"U–N": 2.28, "Pa–N": 2.3, "Na–N": 2.67}, "neighbours": {"Na1": "6 N (2 at 2.69 and 4 at 2.72 Å) [NaN₆ octahedron, angles 81 to 99°]", "Na2": "6 N (2 at 2.67, 2 at 2.72 and 2 at 2.74 Å) [NaN₆ octahedron, angles 81 to 100°]", "Pa": "6 N (4 at 2.30 and 2 at 2.31 Å), 6 Na (2 at 3.48 and 4 at 3.49 Å) and 6 U at 3.54 Å [PaN₆ octahedron, angles 78 to 102°]", "U": "6 N at 2.28 Å, 6 Na (2 at 3.46 and 4 at 3.48 Å), 3 U at 3.54 Å and 3 Pa at 3.54 Å [UN₆ octahedron, angles 78 to 101°]", "N1": "2 U at 2.28 Å, 1 Pa at 2.31 Å and 3 Na (1 at 2.69 and 2 at 2.74 Å)", "N2": "2 U at 2.28 Å, 1 Pa at 2.30 Å and 3 Na (1 at 2.67 and 2 at 2.72 Å)"}, "shortest_distances_of_other_pairs_Å": {"Na–Na": 3.5}, "lowest_mixture_of_other_formulas": [{"formula": "NaUN2", "space_group": "R-3m", "share_of_atoms": 0.667, "formation_energy_eV_per_atom": -1.274, "structure_is_from": "Alexandria"}, {"formula": "NaPaN2", "space_group": "R-3m", "share_of_atoms": 0.333, "formation_energy_eV_per_atom": -1.435, "structure_is_from": "OQMD"}], "energy_above_that_mixture_meV_per_atom": -1}, "structure": {"cell": {"a": 6.127, "b": 10.613, "c": 5.984, "beta": 109.94}, "sites": [["Na", "2a", 0, 0, 0], ["Na", "4g", 0, 0.3299, 0], ["Pa", "2d", 0, 0.5, 0.5], ["U", "4h", 0, 0.1666, 0.5], ["N", "4i", 0.2245, 0, 0.6834], ["N", "8j", 0.2292, 0.3318, 0.683]], "relaxed_in": "r²SCAN", "before_relaxation": {"source": "a calculated one from the Alexandria database", "space_group": "C2/m", "cell": {"a": 6.139, "b": 10.637, "c": 6.04, "beta": 109.78}, "sites": [["Na", "2a", 0, 0, 0], ["Na", "4g", 0, 0.3295, 0], ["Pa", "2d", 0, 0.5, 0.5], ["U", "4h", 0, 0.1666, 0.5], ["N", "4i", 0.2226, 0, 0.6809], ["N", "8j", 0.229, 0.3312, 0.6804]]}}, "notes_on_the_results": {"notes": ["Through its 6 N, each Na shares edges with 6 Na, 2 Pa and 4 U, and corners with 2 Pa and 4 U. Through its 6 N, Pa shares edges with 6 Na and 6 U, and corners with 6 Na. Through its 6 N, U shares edges with 6 Na, 3 Pa and 3 U, and corners with 6 Na.", "The band gap is indirect, from the zone-boundary point k = (0, 1, 0) to Γ. The least direct gap lies at Γ. r²SCAN puts the filled 5f levels of uranium too high and the empty ones too low, so the real gap may be much wider than r²SCAN's. Here k is in the reciprocal axes of the conventional cell."]}, "run_times": {"relaxation_and_ground_state": ["The learned potential PET-OMat, first guess at the structure, which DFT may not use (12 atoms): 7 s on 4 vCPUs (Intel Xeon).", "r²SCAN single point, 6 runs (12 atoms): from 9 s (80 k-points, light settings) to 22 s (80 k-points, spin-polarised, light settings) on 4 vCPUs, summing to 88 s.", "r²SCAN single point, 13 runs (spin-polarised): from 13 s to 33 s (both of those: 24 atoms, 40 k-points, light settings) on 16 vCPUs (Intel Xeon), summing to 4.4 min.", "r²SCAN relaxation (12 atoms, 5×5×5 k-mesh, spin-polarised, 6 steps): 1.8 min on 16 vCPUs (Intel Xeon).", "r²SCAN single point with band energies, 2 runs (12 atoms, 252 k-points, spin-polarised): 29 s (bands at 22 k-points) and 36 s (bands at 94 k-points) on 16 vCPUs (Intel Xeon).", "r²SCAN single point with band energies (12 atoms, 36 k-points, bands at 11 k-points, spin-polarised): 23 s on 4 vCPUs (Intel Xeon).", "r²SCAN+SOC single point with band energies, 2 runs (12 atoms, 36 k-points): 22 s (bands at 11 k-points) and 41 s (with a search for the band edges over many further k-points) on 16 vCPUs (Intel Xeon).", "Together these used 2.3 vCPU-hours."]}}